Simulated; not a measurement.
{"material": "amorphous Hf₀.₈Sr₀.₂O₁.₅₄N₀.₁₇ on GaN", "family": "amorphous insulators on GaN and silicon carbide", "design": {"channel": "GaN", "host": "Hf", "guest": "Sr", "share": 0.2, "nitrogen": 0.1}, "what": "one cell of amorphous Hf₀.₈Sr₀.₂O₁.₅₄N₀.₁₇", "formula": "Hf28Sr7N6O54", "method": "Quenched from the melt with the learned potential PET-MAD, which also gave the vibrations, and relaxed with its cell in r²SCAN (our DFT code). The gap with vibrations is from one snapshot, so its difference from the gap at rest is noisy. A gap is at Γ. It passes over one filled level for every 20 anions, and up to as many empty ones that are spread over fewer than ten atoms. The optical permittivity is from r²SCAN in VASP.", "check_against_measurements": {"summary": "Barriers for holes were compared with 18 photoemission values from three groups, mostly of simple oxides on GaN. A change of insulator within one group's values was 0.63 eV off, against 1.03 eV for predicting no change, but among the metal oxides alone it was hardly better than predicting no change. Barriers for electrons failed the same check (1.6 eV off, no better than no change), and oxynitrides, the interface's own dipole and the other properties are unchecked.", "properties": {"barrier for holes": {"bar": "missed, with an error in a change of 0.63 eV, where 0.5 was allowed and predicting no change gives 1.03", "least_change_taken_as_resolved": "0.65 eV"}}, "failed": {"barrier for electrons": "an error in a change of 1.63 eV, against a bar of 0.50 and 1.60 for predicting no change"}}, "known_limit": "Against 12 measured cases on GaN and SiC, ten of this method's conduction edges were within about 0.8 eV, as often high as low. MgO's was about 3 eV too low, and that of an oxide of Al and Ti 1.5 eV too high. So a change in the barrier for electrons between insulators was no better than predicting none.", "caveats": ["By our own rule, a cell is partly crystallised if its cations' strongest Bragg peak is over half a perfect crystal's. Glassy ones have 0.15 to 0.4 of it, and some lie between.", "The hybrid's gaps of these glasses can miss those of real films by about 2 eV either way. Silica's is 9.9 eV against a measured 8.9 (Afanas'ev and Stesmans, 2000), and MgO's barriers on GaN are 2.3 eV for holes and 0.1 for electrons, against a measured 1.2 and 2.8 (Supardan and colleagues, 2019)."], "quench_ps": 14.1, "partly_crystallised": false, "density_g_cm3": 7.908, "optical_permittivity_zz": 4.012, "gap_ev": {"r2scan": 3.834, "hse06": 4.683, "dielectric_dependent_pbe0": 5.415, "dielectric_dependent_pbe0_with_vibrations": 5.385}, "cations": {"Hf": {"anions_around": 5.857, "median_bond_angstrom": 2.108}, "Sr": {"anions_around": 6.286, "median_bond_angstrom": 2.583}}, "largest_force_left_ev_angstrom": 0.032, "structure_from_learned_potential": {"lattice_angstrom": [[11.112, 0.0, 0.0], [0.0, 11.112, 0.0], [0.0, 0.0, 11.112]], "sites_fractional": [["Hf", 0.9058, 0.2307, 0.8148], ["Hf", 0.1591, 0.7706, 0.9634], ["O", 0.3434, 0.4009, 0.5597], ["Hf", 0.445, 0.3324, 0.9388], ["O", 0.1761, 0.9714, 0.0214], ["N", 0.6772, 0.3154, 0.6462], ["O", 0.2967, 0.4332, 0.8908], ["Hf", 0.4784, 0.8636, 0.9123], ["O", 0.6084, 0.7863, 0.8244], ["Sr", 0.7889, 0.7534, 0.9881], ["O", 0.7751, 0.7312, 0.4783], ["O", 0.9032, 0.2058, 0.6348], ["Hf", 0.7486, 0.4152, 0.045], ["O", 0.8123, 0.9646, 0.0418], ["O", 0.7251, 0.9771, 0.4103], ["O", 0.7458, 0.2136, 0.4073], ["O", 0.7992, 0.6277, 0.7904], ["O", 0.5553, 0.3984, 0.4433], ["O", 0.8182, 0.2312, 0.0293], ["O", 0.7504, 0.1239, 0.8348], ["Hf", 0.2448, 0.3599, 0.7368], ["O", 0.0739, 0.6113, 0.9219], ["Hf", 0.7062, 0.7429, 0.6733], ["O", 0.9614, 0.9326, 0.3789], ["Hf", 0.8419, 0.2442, 0.2345], ["O", 0.7257, 0.5814, 0.116], ["Sr", 0.3495, 0.853, 0.6499], ["O", 0.8183, 0.4817, 0.3962], ["O", 0.4948, 0.9569, 0.3409], ["Sr", 0.3709, 0.6245, 0.1503], ["Hf", 0.8345, 0.9514, 0.2468], ["Hf", 0.6892, 0.0988, 0.0027], ["Hf", 0.2223, 0.0731, 0.8465], ["Hf", 0.4792, 0.5601, 0.491], ["N", 0.8329, 0.871, 0.6816], ["O", 0.054, 0.9292, 0.6012], ["O", 0.0144, 0.6833, 0.6516], ["Hf", 0.3408, 0.0637, 0.3977], ["O", 0.5592, 0.9497, 0.0374], ["O", 0.9209, 0.398, 0.1541], ["O", 0.8454, 0.4115, 0.876], ["Hf", 0.9925, 0.9167, 0.7663], ["Hf", 0.5118, 0.3672, 0.2544], ["Hf", 0.1129, 0.8369, 0.2761], ["N", 0.4492, 0.2025, 0.2872], ["O", 0.16, 0.43, 0.2357], ["O", 0.2831, 0.0087, 0.5446], ["Hf", 0.507, 0.2917, 0.589], ["O", 0.5678, 0.6556, 0.3626], ["O", 0.1861, 0.7348, 0.1438], ["O", 0.3832, 0.4972, 0.3331], ["O", 0.3901, 0.9898, 0.8271], ["O", 0.2852, 0.2012, 0.9565], ["Hf", 0.8231, 0.3388, 0.5213], ["Hf", 0.9959, 0.0067, 0.0351], ["O", 0.7273, 0.8024, 0.2463], ["N", 0.0936, 0.7314, 0.4224], ["O", 0.5342, 0.1917, 0.006], ["O", 0.2027, 0.1858, 0.7086], ["O", 0.8729, 0.4593, 0.6474], ["O", 0.1774, 0.8753, 0.8032], ["Hf", 0.994, 0.474, 0.307], ["Sr", 0.372, 0.0678, 0.1094], ["Hf", 0.6049, 0.1168, 0.3475], ["Hf", 0.1579, 0.6204, 0.5484], ["O", 0.9559, 0.298, 0.377], ["O", 0.7144, 0.0931, 0.2019], ["O", 0.9768, 0.8662, 0.1609], ["O", 0.4319, 0.4215, 0.1003], ["O", 0.9857, 0.8382, 0.9317], ["N", 0.0145, 0.0819, 0.8589], ["O", 0.1546, 0.5125, 0.6967], ["O", 0.2285, 0.2093, 0.4015], ["O", 0.5692, 0.8335, 0.5776], ["Hf", 0.2509, 0.381, 0.3852], ["Hf", 0.7052, 0.4632, 0.7516], ["Hf", 0.9468, 0.8095, 0.518], ["Sr", 0.1273, 0.3952, 0.0237], ["O", 0.1122, 0.4692, 0.4604], ["O", 0.2378, 0.9675, 0.2865], ["O", 0.9537, 0.1024, 0.1895], ["O", 0.5979, 0.5717, 0.6371], ["N", 0.68, 0.3427, 0.1985], ["O", 0.4311, 0.2985, 0.7542], ["Hf", 0.6149, 0.8345, 0.4057], ["Hf", 0.7604, 0.622, 0.2926], ["O", 0.519, 0.1284, 0.519], ["Hf", 0.9872, 0.5347, 0.7766], ["O", 0.3359, 0.6589, 0.5459], ["Sr", 0.7116, 0.0613, 0.6319], ["Sr", 0.0691, 0.1191, 0.5128], ["O", 0.0559, 0.3527, 0.8181], ["O", 0.6112, 0.4266, 0.9104], ["O", 0.3505, 0.7494, 0.9624], ["O", 0.9313, 0.6339, 0.2566]]}, "structure_after_r2scan": {"lattice_angstrom": [[10.93, -0.245, 0.106], [-0.245, 11.404, 0.036], [0.106, 0.036, 11.057]], "sites_fractional": [["Hf", 0.9027, 0.2321, 0.8227], ["Hf", 0.1549, 0.7819, 0.9596], ["O", 0.3371, 0.4022, 0.5566], ["Hf", 0.4479, 0.3233, 0.9435], ["O", 0.1815, 0.9733, 0.0128], ["N", 0.6739, 0.3158, 0.6483], ["O", 0.2897, 0.4249, 0.917], ["Hf", 0.4764, 0.8632, 0.8972], ["O", 0.6128, 0.7807, 0.8306], ["Sr", 0.7806, 0.7563, 0.9931], ["O", 0.7791, 0.7313, 0.4817], ["O", 0.9022, 0.2154, 0.6377], ["Hf", 0.7572, 0.4219, 0.0474], ["O", 0.8124, 0.9667, 0.0471], ["O", 0.7255, 0.9723, 0.4128], ["O", 0.749, 0.2125, 0.407], ["O", 0.7966, 0.6253, 0.7925], ["O", 0.5535, 0.3912, 0.4446], ["O", 0.8271, 0.2319, 0.0175], ["O", 0.7514, 0.1108, 0.8347], ["Hf", 0.2389, 0.368, 0.7514], ["O", 0.069, 0.627, 0.9174], ["Hf", 0.7045, 0.7378, 0.6755], ["O", 0.9627, 0.9244, 0.3768], ["Hf", 0.8437, 0.2441, 0.2347], ["O", 0.7398, 0.5788, 0.1277], ["Sr", 0.3296, 0.8638, 0.6227], ["O", 0.816, 0.4803, 0.3901], ["O", 0.4857, 0.9493, 0.3618], ["Sr", 0.3174, 0.573, 0.1039], ["Hf", 0.8351, 0.9503, 0.2477], ["Hf", 0.6916, 0.0967, 0.0053], ["Hf", 0.2297, 0.0718, 0.8332], ["Hf", 0.4753, 0.5518, 0.4947], ["N", 0.8315, 0.8693, 0.6814], ["O", 0.0517, 0.9433, 0.6024], ["O", 0.0165, 0.6837, 0.6545], ["Hf", 0.3347, 0.0744, 0.3894], ["O", 0.5551, 0.9477, 0.0269], ["O", 0.9256, 0.3988, 0.1483], ["O", 0.8456, 0.414, 0.8718], ["Hf", 0.9853, 0.927, 0.7689], ["Hf", 0.5189, 0.3539, 0.2586], ["Hf", 0.1148, 0.836, 0.2756], ["N", 0.4632, 0.1853, 0.2817], ["O", 0.1634, 0.4386, 0.2245], ["O", 0.2754, 0.037, 0.5454], ["Hf", 0.5023, 0.2896, 0.591], ["O", 0.5753, 0.6524, 0.3754], ["O", 0.1849, 0.7425, 0.1383], ["O", 0.3887, 0.4904, 0.3281], ["O", 0.3971, 0.9881, 0.8071], ["O", 0.2903, 0.19, 0.9547], ["Hf", 0.8232, 0.3418, 0.5244], ["Hf", 0.0003, 0.0092, 0.0355], ["O", 0.7272, 0.8031, 0.2487], ["N", 0.1189, 0.7538, 0.4384], ["O", 0.538, 0.1851, 0.9974], ["O", 0.205, 0.1983, 0.7105], ["O", 0.8726, 0.4645, 0.6443], ["O", 0.1727, 0.8867, 0.7951], ["Hf", 0.9935, 0.4802, 0.2986], ["Sr", 0.3772, 0.0558, 0.103], ["Hf", 0.6077, 0.1053, 0.3567], ["Hf", 0.1578, 0.6231, 0.5507], ["O", 0.9602, 0.3079, 0.3732], ["O", 0.7189, 0.0918, 0.2053], ["O", 0.9788, 0.8733, 0.1602], ["O", 0.4305, 0.3944, 0.109], ["O", 0.9799, 0.8461, 0.9316], ["N", 0.0172, 0.0884, 0.8604], ["O", 0.1518, 0.5102, 0.6983], ["O", 0.2295, 0.2198, 0.3829], ["O", 0.5688, 0.8306, 0.5857], ["Hf", 0.2451, 0.3902, 0.3837], ["Hf", 0.7017, 0.4634, 0.7529], ["Hf", 0.9552, 0.8134, 0.5236], ["Sr", 0.1222, 0.3206, 0.0426], ["O", 0.1086, 0.4853, 0.4501], ["O", 0.2352, 0.9736, 0.2798], ["O", 0.9651, 0.1146, 0.183], ["O", 0.5959, 0.5655, 0.6384], ["N", 0.685, 0.3336, 0.1896], ["O", 0.4286, 0.3185, 0.7579], ["Hf", 0.6091, 0.8303, 0.411], ["Hf", 0.7657, 0.6296, 0.3066], ["O", 0.5209, 0.1301, 0.5263], ["Hf", 0.9853, 0.5379, 0.7834], ["O", 0.3412, 0.6542, 0.5517], ["Sr", 0.7075, 0.0547, 0.6348], ["Sr", 0.0696, 0.1314, 0.5166], ["O", 0.0572, 0.3506, 0.8331], ["O", 0.612, 0.4274, 0.9178], ["O", 0.3417, 0.7512, 0.9431], ["O", 0.9452, 0.6464, 0.2751]]}, "run_times": ["r²SCAN and HSE06 on the channel's crystal in our DFT code (4 atoms): 11 s on 16 vCPUs (Intel Xeon).", "melt, quench and vibrations of the glass with PET-MAD, 6 runs (95 atoms): 1,537 to 1,838 s each on 4 vCPUs (AMD EPYC).", "r²SCAN relaxation of the glass in our DFT code, 6 runs (95 atoms): 210 to 334 s each on 16 vCPUs (AMD EPYC).", "levels of the glass in our DFT code, once with HSE06 and twice with dielectric-dependent PBE0, 6 runs (95 atoms): 499 to 830 s each on 16 vCPUs (AMD EPYC, Intel Xeon).", "melt and quench of the insulator on the channel with PET-MAD, 10 runs (285 atoms): 581 to 1,818 s each on 16 vCPUs (AMD EPYC, Intel Xeon).", "r²SCAN relaxation of the stack in our DFT code, 10 runs (375 atoms): 458 to 1,048 s each on 16 vCPUs (AMD EPYC)."]}